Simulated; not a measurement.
{"formula": "ZnSiP2", "space_group": "I-42d", "property": "the electronic and static permittivities, Born charges and optical vibrations at Γ", "method": {"name": "the dielectric response, starting from the crystal as relaxed in r²SCANh", "program": "our DFT code", "run_in": "r²SCANh", "by_quantity": ["birefringence: r²SCANh, of the electrons alone, at long wavelengths; in size", "refractive index: r²SCANh, of the electrons alone, at long wavelengths"], "in_general": "Perturbation theory gives the electronic permittivity and, except in most magnets, the Born charges. Where it can't take the ground state's functional, another stands in. Harmonic vibrations give the ions' part. Against measurements, r²SCAN's electronic permittivity was typically 5% off (HSE06's 2%), at worst 31% high or 66% low, and the top frequency 3%. Across 120 crystals, r²SCAN's static permittivity was typically 4% off below 20, and 21% above. Our DFT code gives the electrons' response and force constants. A repeat uses VASP. Our own scripts take slopes where runs give only forces or Berry phases, impose symmetry and sum rules, find the modes, and apply Gonze and Lee's formulas.", "caveats": ["Our DFT code calculated the response to a field and the vibrations at Γ by perturbation theory in r²SCANh, for the relaxed crystal. The force constants come from a coarser k-mesh than usual, and are corrected by the change that r²SCAN shows between the two. The field's k-mesh was a little too coarse. So the response is corrected by two thirds of the change that r²SCAN shows from that mesh to a converged one, since HSE06's electronic permittivity changed by about that share in our tests."]}, "structure": {"cell": {"a": 5.378, "c": 10.449}, "sites": [["Zn", "4a", 0, 0, 0], ["Si", "4b", 0, 0, 0.5], ["P", "8d", 0.2679, 0.25, 0.125]], "relaxed_in": "r²SCANh", "starting_structure": "a calculated one from the Open Quantum Materials Database"}, "values": {"electronic_permittivity": 8.93, "static_permittivity": 10.7, "refractive_index": 2.988, "birefringence": 0.01, "lowest_optical_vibration_at_Γ_in_cm⁻¹": 110, "highest_vibration_at_Γ_without_the_longitudinal_shift_in_cm⁻¹": 496, "highest_vibration_at_Γ_with_the_longitudinal_shift_in_cm⁻¹": 521}, "notes_on_the_results": {"notes": ["Our DFT code calculated the response to a field and the vibrations at Γ by perturbation theory in r²SCANh, for the relaxed crystal. The force constants come from a coarser k-mesh than usual, and are corrected by the change that r²SCAN shows between the two. The field's k-mesh was a little too coarse. So the response is corrected by two thirds of the change that r²SCAN shows from that mesh to a converged one, since HSE06's electronic permittivity changed by about that share in our tests. Uncorrected, its mean is 8.80.", "Electronic permittivity ε∞, with the ions held: 8.91 in the plane of a and b and 8.97 along c, with a mean of 8.93. Well below the gap and above the vibrations, the mean gives a refractive index of 2.988, and the birefringence is 0.010, with the higher index for a field along c.", "Born charges in e, as means over directions: Zn +1.67, Si +2.19, P −1.93.", "Static permittivity, with the ions free and the cell held: 10.7 in the plane of a and b and 10.7 along c, with a mean of 10.7. Of the 1.74 that the ions add to the mean, 0.57 comes from the vibration at 496 cm⁻¹ (kinetic energy 56% Si and 44% P), 0.29 from that at 349 cm⁻¹ (81% P and 14% Zn) and 0.27 from that at 496 cm⁻¹ (54% P and 46% Si). The lowest vibration that adds 0.1 or more is at 190 cm⁻¹ (37% Zn, 33% P and 31% Si), and adds 0.20. The polar vibrations' mean frequency, weighted by what each adds and taken over inverse squares, is 337 cm⁻¹.", "Optical vibrations at Γ, without the longitudinal shift, in cm⁻¹: 110* (×2), 136, 152*, 190* (×2), 265* (×2), 328* (×2), 329, 339, 341, 349*, 393, 465* (×2), 471, 496* (×2), 496*. Those marked * are infrared-active. The lowest one's kinetic energy is 75% Zn and 21% P, and the highest one's 54% P and 46% Si. With the field that a long polar wave brings, the highest frequency in any direction is 521 cm⁻¹, and that vibration's kinetic energy is 56% Si and 43% P."]}, "run_times": {"this_calculation": ["Our DFT code, r²SCANh DFPT Γ-point phonons with their ground state (8 atoms, 75 k-points): 5.7 min on 16 vCPUs (AMD EPYC).", "Our DFT code, r²SCAN DFPT Γ-point phonons with their ground state, 2 runs (8 atoms): 27 s (5×5×5 k-mesh) and 28 s (75 k-points) on 16 vCPUs.", "Our DFT code, r²SCANh single point (8 atoms, 32 k-points): 15 s on 16 vCPUs (AMD EPYC).", "Our DFT code, r²SCANh DFPT permittivity and Born charges with their ground state (8 atoms, 32 k-points): 2.0 min on 16 vCPUs (AMD EPYC).", "Our DFT code, r²SCANh DFPT permittivity and Born charges with their ground state (8 atoms, 147 k-points): 15 min on 32 vCPUs (Intel Xeon).", "Our DFT code, r²SCAN DFPT permittivity and Born charges with their ground state (8 atoms, 32 k-points): 42 s on 4 vCPUs (Intel Xeon).", "Our DFT code, r²SCAN DFPT permittivity and Born charges with their ground state, 2 runs (8 atoms): 19 s (147 k-points) and 28 s (5×5×5 k-mesh, 6×6×6 k-mesh for the field's response in a reduced basis) on 16 vCPUs (AMD EPYC).", "Together these used 10 vCPU-hours."]}}